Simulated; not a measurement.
{"formula": "K3Er2YSe6", "space_group": "C2/m", "property": "relaxed structure and formation energy", "method": {"name": "r²SCAN+rVV10", "program": "our DFT code"}, "notes": ["A learned potential took the relaxation's first steps, and DFT finished it. No distortion of lower symmetry was looked for, except any that an order of spins or orbitals brings, so the crystal may be unstable against one.", "The hull is built from a list of measured and predicted phases of these elements, in the same method. Most of those were relaxed by a learned potential and then loosely by DFT, which in a few left the potential's cell as it was.", "A label such as K1 counts that element's sites, in the structure's order.", "The formation energy is relative to bcc K, hcp Er (taken without spin, though weak 5d moments would lower that metal by about 20 meV per atom in r²SCAN with 4f frozen), hcp Y (ferromagnetic in r²SCAN+rVV10, unlike the real metal; the moments lower that metal by about 40 meV per Y atom) and trigonal Se.", "Our list of phases has no other structure of this formula, so none was compared.", "Er is calculated as trivalent, with its 4f electrons held in the core, so their moment and levels are left out. Its PAW file is pslibrary's, regenerated with an added f projector that was set by agreement with VASP.", "Holding 4f in the core leaves false steps in formation energy from one lanthanide to the next. The energy above the hull mostly cancels these steps. A frozen 4f shell overstates the lanthanides' contraction. In our r²SCAN tests against measured cells, insulators' volumes were typically 2% too large with Pr or Nd and 1 to 2% too small with Dy to Tm, against 0.5% too large with Y, La or Lu.", "The gap in r²SCAN+rVV10 is usually too narrow, but the 4f levels that are left out, above all Pr's and Tb's, can really lie inside a wide gap, and make the real one narrower still."], "structure": {"cell": {"a": 7.181, "b": 12.438, "c": 7.92, "beta": 107.6}, "sites": [["K", "2a", 0, 0, 0], ["K", "4g", 0, 0.3339, 0], ["Er", "4h", 0, 0.1668, 0.5], ["Y", "2d", 0, 0.5, 0.5], ["Se", "4i", 0.2327, 0, 0.7063], ["Se", "8j", 0.2369, 0.332, 0.7066]], "relaxed_in": "r²SCAN+rVV10", "before_relaxation": {"source": "a calculated one from the Alexandria database", "space_group": "C2/m", "cell": {"a": 7.261, "b": 12.577, "c": 8.05, "beta": 107.5}, "sites": [["K", "2a", 0, 0, 0], ["K", "4g", 0, 0.3338, 0], ["Er", "4h", 0, 0.1667, 0.5], ["Y", "2d", 0, 0.5, 0.5], ["Se", "4i", 0.2323, 0, 0.7042], ["Se", "8j", 0.236, 0.3321, 0.7043]]}}, "values": {"formation_energy_eV_per_atom": -2.053, "energy_above_hull_meV_per_atom": 0, "band_gap_eV": 2.28, "gap_is_direct": false, "least_direct_gap_eV": 2.8, "density_g_per_cm3": 5.0, "volume_Å3_per_atom": 28.09, "magnetic_order_without_4f_moments": "none", "dimensions_of_bonding": 3, "is_polar": false, "nearest_neighbours_Å": {"Er–Se": 2.85, "Y–Se": 2.87, "K–Se": 3.25}, "neighbours": {"K1": "6 Se (2 at 3.25 and 4 at 3.27 Å) [KSe₆ octahedron, angles 79 to 101°]", "K2": "6 Se (2 at 3.25 and 4 at 3.27 Å) [KSe₆ octahedron, angles 79 to 102°]", "Er": "6 Se at 2.85 Å [ErSe₆ octahedron, angles 87 to 93°]", "Y": "6 Se at 2.87 Å [YSe₆ octahedron, angles 87 to 93°]", "Se1": "2 Er at 2.85 Å, 1 Y at 2.87 Å and 3 K (1 at 3.25 and 2 at 3.27 Å)", "Se2": "2 Er at 2.85 Å, 1 Y at 2.87 Å and 3 K (1 at 3.25 and 2 at 3.27 Å)"}, "lowest_mixture_of_other_formulas": [{"formula": "KErSe2", "space_group": "R-3m", "share_of_atoms": 0.667, "formation_energy_eV_per_atom": -2.05, "structure_is_by_analogy": true}, {"formula": "KYSe2", "space_group": "R-3m", "share_of_atoms": 0.333, "formation_energy_eV_per_atom": -2.06, "structure_is_by_analogy": true}], "energy_above_that_mixture_meV_per_atom": 0}, "notes_on_the_results": {"notes": ["Through its 6 Se, Er shares edges with 3 Er and 3 Y. Through its 6 Se, Y shares edges with 6 Er. That count leaves out K.", "No moments survive from a start with parallel spins.", "The band gap is indirect, from Γ to the zone-boundary point k = (0, 1, 0). The least direct gap lies at a point near k = (0, 0.85, 0). Here k is in the reciprocal axes of the conventional cell."], "on_the_method": {"known_error": "On compounds with a large volume per atom in our tests, it missed measured formation enthalpies by 0.06 eV per atom and volumes by 1.7% on average. Its competing phases and elements may have used any of our builds. Put on one zero, their energies agreed within 0.13 meV per atom in nine of ten, but about one magnetic run in fifty ended in another state."}}, "run_times": {"relaxation_and_ground_state": ["The learned potential PET-OMat, first guess at the structure, which DFT may not use (12 atoms): 12 s on 4 vCPUs (AMD EPYC).", "Our DFT code, r²SCAN+rVV10 single point (12 atoms, 30 k-points, spin-polarised): 25 s on 4 vCPUs (Intel Xeon).", "Our DFT code, r²SCAN+rVV10 single point (12 atoms, 135 k-points): 8 s on 16 vCPUs (Intel Xeon).", "Our DFT code, r²SCAN+rVV10 relaxation (12 atoms, 30 k-points, 5 steps): 12 s on 16 vCPUs (Intel Xeon).", "Our DFT code, r²SCAN+rVV10 single point with band energies, 3 runs (12 atoms, 30 k-points): from 10 s (bands at 69 k-points) to 17 s (bands at 47 k-points) on 16 vCPUs (Intel Xeon), summing to 38 s.", "Together these used 18 vCPU-minutes."]}}